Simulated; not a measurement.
{"formula": "MgSiAsP", "space_group": "Cc", "property": "point defect", "of": {"defect": "C on As's site"}, "method": {"name": "HSE06 supercell at one k-point, with the atoms held where r²SCAN left them after a search in PBEsol, and corrected for its size", "program": "VASP 6.6.1, with our DFT code for the band gap and the permittivities, and pydefect 0.10.1 for the correction", "known_error": "Only two deep acceptors' levels were checked, which were 0.06 and 0.13 eV deeper than measured; it binds localised holes less deeply than our study in r²SCAN, by up to 2 eV in the widest gaps."}, "notes": ["Charges from +1 to −1 were calculated, in a supercell of 48 atoms whose images lie 10.5 Å apart. There, at one mean-value k-point, away from Γ, VASP relaxed six defect structures with PBEsol, and then, with r²SCAN, the best at each charge that the defect held. A relaxation stops, often at its first step in the second functional, once it is predicted to gain under 4 meV more in the first or 8 meV in the second, and that gain is counted. One that runs out of steps may have up to 50 meV left. The size correction (after Kumagai and Oba) uses a static permittivity of 10.4 to 10.7 by axis.", "Only the nearest neighbours are listed, so longer bonds may be left out.", "The remaining notes are on the crystal's structure and ground state.", "The gap in r²SCAN is typically 20 to 30% too narrow, by our tests."], "caution": "Some of these results are doubtful; see the notes after them.", "values": {"host_band_gap_eV": 1.86, "stable_charges": [0, -1], "further_charges_may_be_stable": true, "transition_levels": [{"charges": "0/-1", "above_valence_band_eV": 0.16, "below_conduction_band_eV": 1.71}]}, "structure": {"cell": {"a": 8.232, "b": 8.232, "c": 6.594, "beta": 127.78}, "sites": [["Mg", "4a", 0, 0.1317, 0], ["Si", "4a", 0.0118, 0.3802, 0.4996], ["As", "4a", 0.1519, 0.1429, 0.7494], ["P", "4a", 0.1127, 0.3969, 0.2502]], "relaxed_in": "r²SCAN", "starting_structure": "a calculated one from the Open Quantum Materials Database"}, "ground_state": {"method": "r²SCAN", "program": "our DFT code", "energy_above_hull_meV_per_atom": 2, "magnetic_order": "none"}, "notes_on_the_results": {"notes": ["VASP then ran HSE06 on four of the defect's structures and on the perfect cell, with the atoms held. Those are the states that were stable in r²SCAN or might become so, and the hybrid hasn't tested any other charge. The valence-band top is the perfect cell's highest level, moved by r²SCAN's step from its k-point to the true top, and the gap of 1.9 eV is HSE06's by our DFT code.", "A carrier is widely spread in the hybrid. In so small a cell its exchange with itself and the size correction then make its level too deep, so that isn't settled.", "A charge of +1 isn't counted, since its last carriers are probably the band's own, which only so small a cell holds near the defect.", "As the Fermi level rises through the gap, the defect's charge seems to go from +1 to 0, then −1. (+1/0) isn't settled, and came out 0.04 eV above the valence-band top and 1.82 eV below the conduction-band bottom. (0/−1) lies 0.16 eV above the valence-band top and 1.71 eV below the conduction-band bottom.", "Counting from the valence-band top, the study from r²SCAN's energies, in the same gap, has (0/−1) at 0.15 eV. That study's energy at a charge of 0 isn't plain r²SCAN's, whose self-interaction tends to spread a carrier. The trapped hole's energy is taken from its orbital, as calculated in the same structure without that carrier.", "At a charge of −1, it has 2 Si at 1.85 Å and 2 Mg at 2.25 Å, where As had 2 Si at 2.35 Å and 2 Mg at 2.62 Å. At a charge of 0, with one unpaired electron and 58% of the atoms' spin on one C, it has 2 Si at 1.92 Å and 2 Mg at 2.39 to 2.46 Å, where As had 2 Si at 2.35 Å and 2 Mg at 2.62 Å, and lies 0.3 Å off the site. At a charge of +1, it has 2 Si at 1.83 Å and 2 Mg at 2.23 Å, where As had 2 Si at 2.35 Å and 2 Mg at 2.62 Å.", "At a charge of +1 a carrier has a wide orbital, which in so small a cell gains up to 0.12 eV too much by exchange with itself, so it may be bound that much less.", "These further numbers aren't settled. Another state at a charge of 0 isn't counted, since a carrier has a wide orbital, which in so small a cell gains too much by exchange with itself. If it is counted, then by HSE06's own states, at +1, 0 and −1, (0/−1) lies 0.25 eV above the valence-band top. The energy of so spread a hole depends on the cell. At its one k-point, the perfect crystal's highest filled level lies 0.22 eV below the valence-band top, and the hole gains up to 0.12 eV by exchange with itself.", "No starting structure put a second hole into the first one's distortion, so a state with two may lie lower than any here, which would deepen its level or add one."]}, "run_times": {"this_property": ["Our DFT code, r²SCAN single point (8 atoms, 60 k-points): 7 s on 4 vCPUs (AMD EPYC).", "Our DFT code, HSE06 single point with band energies (8 atoms, 60 k-points, bands at 4 k-points): 65 s on 16 vCPUs (AMD EPYC).", "Our DFT code, r²SCAN single point with band energies (8 atoms, 5×5×5 k-mesh, bands at 4 k-points): 13 s on 4 vCPUs (AMD EPYC).", "Our DFT code, r²SCAN DFPT Γ-point phonons, permittivity and Born charges with their ground state (8 atoms, 80 k-points, further k-points of its own for the field's response): 46 s on 16 vCPUs (AMD EPYC).", "pydefect, finite-size charge corrections, 11 runs: 1 to 3 s each on 4 vCPUs (AMD EPYC), summing to 26 s.", "Its runs, timed or not, include those on the perfect crystal, and the semilocal search for the defect's structures."]}}